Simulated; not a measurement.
{"formula": "Nb4Cr2Ga3C3", "space_group": "C2/c", "property": "plasma frequency and Fermi velocity", "method": {"name": "r²SCAN", "program": "The DFT code and BoltzTraP2 26.3.1", "known_error": "In our tests on 28 metals, its plasma frequencies missed the measured ones by 13% in the median and were mostly too high, most of all in the magnets Fe and FeSn, at 1.7 and 2.6 times the measured."}, "notes": ["BoltzTraP2 interpolated the bands from 11012 irreducible k-points. The sums over the Fermi surface are at 300 K, without spin–orbit coupling. The plasma frequency is Drude's, unscreened. All electrons are taken to have one mean free path λ, which isn't calculated. Correlations that make electrons heavier are left out.", "These are the figures of the magnetic order that is given, and can change much with that order.", "The remaining notes are on the crystal's structure and ground state.", "r²SCAN puts the magnetic metals Cr, Fe and Co too low in energy beside many of their compounds, so one that has been made can seem unstable, most of all where that element is among its competing phases.", "r²SCAN can give a metal moments that are too large, or that the real one lacks, and can choose the wrong order."], "caution": "The crystal's structure or ground state is in some doubt; see the notes after the results.", "structure": {"cell": {"a": 9.329, "b": 5.385, "c": 13.333, "beta": 103.53}, "sites": [["Nb", "8f", 0.1134, 0.0855, 0.0916], ["Nb", "8f", 0.2206, 0.083, 0.4085], ["Cr", "8f", 0.0546, 0.4172, 0.916], ["Ga", "4e", 0, 0.882, 0.25], ["Ga", "8f", 0.1486, 0.4348, 0.2504], ["C", "4c", 0.25, 0.25, 0], ["C", "8f", 0.0819, 0.2539, 0.5001]], "relaxed_in": "r²SCAN", "starting_structure": "a calculated one from the Open Quantum Materials Database"}, "values": {"plasma_frequency_eV": 1.28, "rms_fermi_velocity_1e5_m_per_s": 1.69, "resistivity_times_mean_free_path_1e-16_ohm_m2": 56.6, "lowest_plasma_frequency_eV": 1.09, "highest_plasma_frequency_eV": 1.49, "resistivity_times_mean_free_path_along_best_axis_1e-16_ohm_m2": 48.0, "resistivity_times_mean_free_path_along_worst_axis_1e-16_ohm_m2": 65.9}, "ground_state": {"method": "r²SCAN", "program": "dft", "energy_above_hull_meV_per_atom": 65, "magnetic_order": "antiferromagnetic"}, "notes_on_the_results": {"notes": ["The plasma frequency is 1.49 eV at 4° from a, 1.23 along b and 1.09 at 4° from the normal to the ab plane, with a root mean square of 1.28. On their own k-mesh, these sums have 0.30 states per eV and atom at the Fermi level.", "The resistivity times λ is 48.0 × 10⁻¹⁶ Ω m² at 2° from a, 59.1 along b and 65.9 at 2° from the normal to the ab plane, with a harmonic mean of 56.6.", "The remaining notes are on the crystal's structure and ground state.", "Against the structure on which the magnetic orders were first compared, the lowest one's relaxation strains the crystal by up to 1.5% and shifts atoms by up to 0.04 Å."]}, "run_times": {"this_property": ["r²SCAN single point with band energies, 39 runs (24 atoms, 288 k-points, spin-polarised): from 1.8 min (bands at 70 k-points) to 12 min (bands at 525 k-points) on 16 vCPUs, summing to 4.1 h.", "BoltzTraP2, band interpolation and Boltzmann transport, 4 runs (24 atoms, 18 bands): from 4 s (70 irreducible k-points) to 11 s (1,357 irreducible k-points) on 4 vCPUs (AMD EPYC), summing to 27 s.", "BoltzTraP2, band interpolation and Boltzmann transport, 2 runs (24 atoms, 18 bands): 31 s (3,588 irreducible k-points) and 4.9 min (11,012 irreducible k-points) on 32 vCPUs (AMD EPYC).", "Together these used 68 vCPU-hours."]}}